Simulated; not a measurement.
{"formula": "Ba2Pt4SnBi3", "space_group": "P-4m2", "property": "Bader charges", "method": {"name": "r²SCAN+rVV10, with Bader's analysis of the density", "program": "our DFT code", "known_error": "In our tests on over 100 crystals, our DFT code's and VASP's mean charges of an element differed by 0.01 e in the median, and by about 0.3 e at most, in perchlorates, where our DFT code's match a calculation with all the electrons."}, "notes": ["Sites are numbered by element in the order of the structure's list, and are given only where an element's atoms differ by 0.05 e or more.", "A Bader charge is not an oxidation state: in a salt it's usually smaller, and in an alloy it also counts how the atoms share the space.", "Our own script averages the atoms' charges, and gives any maximum of the density on a bond between two like atoms of a non-metal or metalloid to those atoms.", "Electrons between the atoms, as in an electride, count as an atom's unless the density has a maximum there.", "The values leave out spin–orbit coupling."], "structure": {"cell": {"a": 4.879, "c": 10.719}, "sites": [["Ba", "2g", 0, 0.5, 0.2438], ["Pt", "1a", 0, 0, 0], ["Pt", "1b", 0.5, 0.5, 0], ["Pt", "2g", 0, 0.5, 0.6172], ["Sn", "1c", 0.5, 0.5, 0.5], ["Bi", "1d", 0, 0, 0.5], ["Bi", "2g", 0, 0.5, 0.8761]], "relaxed_in": "r²SCAN+rVV10", "starting_structure": "a calculated one from the Alexandria database"}, "values": {"mean_charges_e": {"Ba": 1.31, "Pt": -1.02, "Sn": 0.45, "Bi": 0.34}, "charges_of_unlike_sites_e": {"Pt1": -0.87, "Pt2": -0.87, "Pt3": -1.18}, "mean_basin_volumes_Å3": {"Ba": 26.2, "Pt": 26.4, "Sn": 22.5, "Bi": 24.8}}, "ground_state": {"method": "r²SCAN+rVV10", "program": "our DFT code", "energy_above_hull_meV_per_atom": 34, "magnetic_order": "none"}, "run_times": {"this_property": ["Our DFT code, r²SCAN+rVV10 single point with Bader charges (10 atoms, 384 k-points): 59 s on 4 vCPUs (AMD EPYC)."]}}